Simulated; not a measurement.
{"formula": "Sr2MnTaO6", "space_group": "C2/m", "property": "band gap and magnetic moments under pressure", "method": {"name": "r²SCAN+U (U = 1.7 eV on Mn), from cells of slightly less and more volume with the shape and atoms relaxed, at 0 K", "program": "dft", "known_error": "In our tests of r²SCAN on nine mostly stiff crystals without moments, the gap's dE/d ln V was on average 1.0 eV from the measured one and its dE/dP 7 meV per GPa, though a soft crystal's error per GPa can be many times that, and those tests say nothing of a magnet's slopes."}, "notes": ["The slopes leave out spin–orbit coupling, which can change them.", "The remaining notes are on the crystal's structure and ground state.", "In our tests on oxides, the gap in r²SCAN with a U missed measured ones by 0.5 eV on average, and was about as often too wide as too narrow.", "r²SCAN+U can choose the wrong magnetic order, or give one to a crystal that really has none."], "caution": "Some of these results are doubtful; see the notes after them.", "values": {"gap_slope_with_pressure_meV_per_GPa": null, "gap_slope_with_log_volume_eV": null, "least_direct_gap_slope_with_log_volume_eV": null, "log_moment_slope_with_log_volume": null, "hydrostatic_bulk_modulus_GPa": null}, "structure": {"cell": {"a": 9.771, "b": 5.587, "c": 9.737, "beta": 109.57}, "sites": [["Sr", "4i", 0.1171, 0, 0.3703], ["Sr", "4i", 0.3656, 0, 0.1171], ["Mn", "2a", 0, 0, 0], ["Mn", "2d", 0, 0.5, 0.5], ["Ta", "4i", 0.2579, 0, 0.7452], ["O", "4i", 0.124, 0, 0.8518], ["O", "4i", 0.4175, 0, 0.6521], ["O", "8j", 0.1255, 0.2456, 0.1173], ["O", "8j", 0.1509, 0.2442, 0.6101]], "relaxed_in": "r²SCAN+U (U = 1.7 eV on Mn)", "starting_structure": "a calculated one from the Materials Project"}, "ground_state": {"method": "r²SCAN+U", "program": "dft", "energy_above_hull_meV_per_atom": 0, "band_gap_eV": 1.08, "band_gap_with_spin_orbit_eV": 1.08, "magnetic_order": "antiferromagnetic"}, "notes_on_the_results": {"notes": ["Under pressure the cell has a strain that costs next to nothing, so no slope is given.", "Its elastic constants didn't settle whether the structure is mechanically stable, and these results are for it with its symmetry kept."]}, "run_times": {"this_property": ["r²SCAN+U relaxation in a fixed cell, 7 runs (40 atoms, 84 k-points, spin-polarised): from 5.1 min (10 steps) to 7.6 min (11 steps) on 16 vCPUs (AMD EPYC), summing to 43 min."]}}